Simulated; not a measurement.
{"formula": "Zr5Cu4Zn", "space_group": "P4/mmm", "property": "electric field gradients and quadrupole couplings", "method": {"name": "r²SCAN", "program": "dft", "known_error": "In our tests on 74 crystals, none a known magnet or with a U, 83 quadrupole couplings lay typically 10% from the measured ones, but small ones can be far off, and in four salts with nearly degenerate d orbitals Fe's Mössbauer splittings were mostly 1.6 to 3 times too large."}, "notes": ["The gradients are for atoms at rest. Vzz is the tensor's principal value of largest size. A coupling is the size of eQVzz/h, for the isotope's tabulated quadrupole moment Q (Stone, IAEA, INDC(NDS)-0833, 2021). A site's number counts its element's sites in the structure's order.", "The gradients are those of the magnetic state, whose order, uneven filling of the orbitals or slight distortion can give a site a gradient or an asymmetry that the structure's symmetry forbids. Where it makes a site's atoms differ, the largest is given. An NQR line leaves out the hyperfine field of that order, which would split it.", "The remaining notes are on the crystal's structure and ground state.", "r²SCAN can give a metal moments that are too large, or that the real one lacks, and can choose the wrong order."], "caution": "Some of these results are doubtful; see the notes after them.", "structure": {"cell": {"a": 3.265, "c": 16.454}, "sites": [["Zr", "1a", 0, 0, 0], ["Zr", "2g", 0, 0, 0.1983], ["Zr", "2g", 0, 0, 0.3961], ["Cu", "2h", 0.5, 0.5, 0.0975], ["Cu", "2h", 0.5, 0.5, 0.2999], ["Zn", "1d", 0.5, 0.5, 0.5]], "relaxed_in": "r²SCAN", "starting_structure": "a calculated one from the Alexandria database"}, "values": {"sites": {"Zr1": {"Vzz_1e21_V_per_m2": 0.39, "asymmetry": 0.0, "isotope": "91Zr", "quadrupole_coupling_size_MHz": 1.64, "highest_NQR_line_MHz": 0.493}, "Zr2": {"Vzz_1e21_V_per_m2": -0.7, "asymmetry": 0.0, "isotope": "91Zr", "quadrupole_coupling_size_MHz": 3.0, "highest_NQR_line_MHz": 0.899}, "Zr3": {"Vzz_1e21_V_per_m2": 0.32, "asymmetry": 0.0, "isotope": "91Zr", "quadrupole_coupling_size_MHz": 1.37, "highest_NQR_line_MHz": 0.41}, "Cu1": {"Vzz_1e21_V_per_m2": -0.14, "asymmetry": 0.0, "Vzz_axis": "along c", "isotope": "63Cu", "quadrupole_coupling_size_MHz": 0.749, "highest_NQR_line_MHz": 0.374}, "Cu2": {"Vzz_1e21_V_per_m2": -0.25, "asymmetry": 0.0, "Vzz_axis": "along c", "isotope": "63Cu", "quadrupole_coupling_size_MHz": 1.31, "highest_NQR_line_MHz": 0.656}, "Zn": {"Vzz_1e21_V_per_m2": -0.11, "asymmetry": 0.0, "isotope": "67Zn", "quadrupole_coupling_size_MHz": 0.311, "highest_NQR_line_MHz": 0.093}}}, "ground_state": {"method": "r²SCAN", "program": "dft", "energy_above_hull_meV_per_atom": 44, "magnetic_order": "ferromagnetic", "kind_of_order_is_decided_in_this_method": false}, "notes_on_the_results": {"notes": ["At Cu1, a coarser mesh of k-points changes the gradient by 7%.", "By Löwdin's projections, Cu1's d orbitals hold 9.65 electrons, and dxy + dx²−y² − (dxz + dyz)/2 − dz² is 0.00, with z along the axis of Vzz; Cu2's d orbitals hold 9.66 electrons, and dxy + dx²−y² − (dxz + dyz)/2 − dz² is 0.00, with z along the axis of Vzz. These counts move charge from anions to cations, so they compare only between sites with like neighbours, and to about 0.03 electron. A positive imbalance makes Vzz more positive, but uneven p orbitals, which aren't counted, often outweigh it.", "At Zr1, Zr2, Zr3 and Zn, a coarser mesh of k-points may change the gradient by up to a quarter, or by 0.04 × 10²¹ V/m² where it is small.", "The remaining notes are on the crystal's structure and ground state.", "The magnetic order is undecided, since the lowest states are too close to rank with confidence."]}, "run_times": {"this_property": ["r²SCAN single point with electric field gradients, 2 runs (10 atoms, spin-polarised): 47 s (1,176 k-points) and 78 s (2,352 k-points) on 16 vCPUs (AMD EPYC).", "r²SCAN single point (10 atoms, 484 k-points, spin-polarised): 1.8 min on 4 vCPUs (AMD EPYC).", "Together these used 41 vCPU-minutes."]}}